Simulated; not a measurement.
{"formula": "Hf3In", "space_group": "I4/mmm", "property": "optical response and colour of a metal", "method": {"name": "r²SCAN", "program": "dft", "known_error": "In our tests on 21 metals, its reflectance near 633 nm missed the measured one by 4 percentage points in the median, but by 19 to 28 in copper, TiN and AuAl₂, and in an earlier test by 38 in VN."}, "notes": ["The spectrum is that of independent particles, without local fields or spin–orbit coupling. The free electrons' damping isn't calculated, but taken as 0.1 eV. The transitions between bands are smeared by 0.1 eV, and their lifetimes, which would smooth peaks and dips, are left out.", "A reflectance is a flat surface's at normal incidence, and the colour is that of its mirror reflection in daylight. They and ε are means over polarisations. The film is free-standing and has that mean ε, and the sunlight is AM1.5G. The sphere is far smaller than the wavelength, and a value for a range is a mean over photon energy. The dip is the lowest clear local minimum from 390 to 750 nm, and its place is only rough.", "The lowest plasmon is taken as the first energy at which ε₁ rises through zero with an ε₂ under 2, or under 5 if that zero is sharp. The strongest peak of energy loss can lie far higher. Over 8 eV ε₁ often grazes zero, so the plasmon can be many eV wide, and another zero could have counted. Its energy hasn't been tested against measurement."], "values": {"unscreened_plasma_energy_of_free_electrons_eV": 3.61, "least_unscreened_plasma_energy_over_polarisations_eV": 2.29, "polarisation_of_plasmon_and_onset": "across c", "lowest_plasmon_eV": 16.15, "interband_onset_eV": null, "reflectance_percent": {"450 nm": 55, "550 nm": 54, "633 nm": 51, "650 nm": 51}, "permittivity_at_633_nm": {"ε1": 4.4, "ε2": 20}, "dip_in_reflectance": {"wavelength_nm": 660, "reflectance_percent": 50}, "interband_ε2": {"0.5 eV": 45, "0.75 eV": 47, "1 eV": 39, "1.25 eV": 31, "1.5 eV": 28, "2 eV": 20, "3 eV": 12, "5 eV": 9.2}, "colour_CIELAB": {"L*": 79, "a*": -3, "b*": 0, "C*": 3}, "sunlight_absorbed_by_an_opaque_piece_percent": 43, "daylight_through_a_10_nm_film_percent": 20, "width_of_hyperbolic_range_eV": 0.0, "absorption_of_a_small_sphere_in_water_um2_per_um3": {"400 to 700 nm": 15, "700 to 1350 nm": 5.1}, "mean_interband_ε2_from_800_to_2500_nm": 38}, "structure": {"cell": {"a": 4.315, "c": 9.355}, "sites": [["Hf", "2a", 0, 0, 0], ["Hf", "4d", 0, 0.5, 0.25], ["In", "2b", 0, 0, 0.5]], "relaxed_in": "r²SCAN", "starting_structure": "a calculated one from the Alexandria database"}, "ground_state": {"method": "r²SCAN", "program": "dft", "energy_above_hull_meV_per_atom": 0, "magnetic_order": "none"}, "notes_on_the_results": {"notes": ["The free electrons' plasma energy is 3.61 eV (4.1 across c and 2.3 along c). The plasmon is given for light polarised across c, where the crystal conducts best. That polarisation's ε₁ first rises through zero at 0.65 eV, but with an ε₂ of 50 that is too damped to count as a plasmon. The lowest zero that is sharp, or has little loss, is the plasmon at 16.15 eV.", "Up to 8 eV, the mean ε₂ of the transitions between bands has local peaks of 47 at 0.7 eV and 7.8 at 6.7 eV. For light polarised across c, the ε₂ of the transitions between bands is already over 1 at 0.3 eV, the lowest energy that is looked at, so no onset is given. A clear window, in which it stays under 1 just above the plasmon, is looked for only where the plasmon lies under 5 eV.", "At 633 nm, depending on the polarisation, it reflects 53% across c and 47% along c, a contrast of 6 points.", "The absorption of a small sphere of it in water has no strong, clear peak between 0.5 and 5 eV, but rises to 55 μm² per μm³ by 5 eV. The sphere's plasmon needs ε₁ near −3.5 and a small ε₂.", "From 2.98 eV to 3.90 eV, ε₁ is negative for one polarisation and positive for another, and that is the widest of several such stretches. But to count as hyperbolic it has to be larger in size than ε₂ in both, and no such range is 0.05 eV wide. Within that stretch it comes nearest at 3.12 eV, where ε is 2.3 + 12i across c and −4.8 + 12i along c."]}, "run_times": {"this_property": ["r²SCAN single point with independent-particle optics (4 atoms, 800 k-points, 400-point k-mesh for the optics, 87 bands, k·p interpolation between the k-points): 39 s on 4 vCPUs (AMD EPYC)."]}}